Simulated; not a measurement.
{"formula": "V10Ge6N", "space_group": "P-31m", "property": "relaxed structure and formation energy", "method": {"name": "r²SCAN", "program": "dft", "known_error": "On magnetic metals in our tests, it missed measured formation enthalpies by 0.08 eV per atom and volumes by 2% on average. Its competing phases and elements may have used any of our builds. Put on one zero, their energies agreed within 0.13 meV per atom in nine of ten, but about one magnetic run in fifty ended in another state."}, "notes": ["A learned potential took the relaxation's first steps, and DFT finished it. No distortion of lower symmetry was looked for, except any that an order of spins or orbitals brings, so the crystal may be unstable against one.", "The hull is built from a list of measured and predicted phases of these elements, in the same method. Most of those were relaxed by a learned potential and then loosely by DFT, which in a few left the potential's cell as it was.", "In our tests the cohesive energies of 22 transition metals missed by 0.4 eV per atom on average, and a compound carries its elements' errors in proportion.", "The states at the Fermi level are averaged over about 0.1 eV.", "A label such as V1 counts that element's sites, in the structure's order.", "The formation energy is relative to bcc V, diamond Ge and N₂ molecules.", "Our list of phases has no other structure of this formula, so none was compared.", "r²SCAN can give a metal moments that are too large, or that the real one lacks, and can choose the wrong order."], "caution": "Some of these results are doubtful; see the notes after them.", "values": {"formation_energy_eV_per_atom": -0.548, "energy_above_hull_meV_per_atom": 0, "cohesive_energy_eV_per_atom": 4.95, "band_gap_eV": 0.0, "states_at_fermi_level_per_eV_per_atom": 0.68, "unenhanced_sommerfeld_coefficient_mJ_per_K2_per_mol_of_atoms": 1.61, "density_g_per_cm3": 7.04, "volume_Å3_per_atom": 13.31, "magnetic_order": "ferrimagnetic", "kind_of_order_is_decided_in_this_method": false, "net_moment_μB_per_formula_unit": 0.65, "dimensions_of_bonding": 3, "is_polar": false, "nearest_neighbours_Å": {"V–N": 2.05, "V–V": 2.45, "V–Ge": 2.53}, "neighbours": {"V1": "8 V (2 at 2.45 and 6 at 3.11 Å) and 6 Ge at 2.55 Å", "V2": "8 V (2 at 2.45 and 6 at 3.15 Å) and 6 Ge at 2.53 Å", "V3": "1 N at 2.05 Å, 5 Ge at 2.55 to 2.77 Å and 10 V at 2.89 to 3.15 Å", "Ge": "9 V at 2.53 to 2.77 Å and 2 Ge at 2.81 and 2.88 Å", "N": "6 V at 2.05 Å [NV₆ octahedron]"}, "lowest_mixture_of_other_formulas": [{"formula": "V5Ge3", "space_group": "I4/mcm", "share_of_atoms": 0.847, "formation_energy_eV_per_atom": -0.422, "structure_is_from": "the Materials Project"}, {"formula": "VN", "space_group": "P-6m2", "share_of_atoms": 0.118, "formation_energy_eV_per_atom": -1.355, "structure_is_from": "the Materials Project"}, {"formula": "Ge", "share_of_atoms": 0.035}], "energy_above_that_mixture_meV_per_atom": -31}, "structure": {"cell": {"a": 7.306, "c": 4.895}, "sites": [["V", "2c", "1/3", "2/3", 0], ["V", "2d", "1/3", "2/3", 0.5], ["V", "6k", 0.2308, 0, 0.2392], ["Ge", "6k", 0.4007, 0, 0.7453], ["N", "1a", 0, 0, 0]], "relaxed_in": "r²SCAN", "before_relaxation": {"source": "a guess, made by putting other elements into another crystal's structure, and relaxing or resizing it with learned potentials", "space_group": "P-31m", "cell": {"a": 7.229, "c": 4.912}, "sites": [["V", "2c", "1/3", "2/3", 0], ["V", "2d", "1/3", "2/3", 0.5], ["V", "6k", 0.2325, 0, 0.2386], ["Ge", "6k", 0.3999, 0, 0.7424], ["N", "1a", 0, 0, 0]]}}, "notes_on_the_results": {"notes": ["The relaxed crystal is itself among the listed phases, one built by analogy with a form of V₁₀Ga₆N.", "The magnetic order is undecided, since the lowest states are too close to rank with confidence.", "In its magnetic order, a distortion shifts atoms by up to 0.02 Å, which is averaged out in the structure that is given."]}, "run_times": {"relaxation_and_ground_state": ["The learned potential PET-OMat, first guess at the structure, which DFT may not use (17 atoms): 7 s on 4 vCPUs (AMD EPYC).", "r²SCAN single point (17 atoms, 80 k-points, spin-polarised): 5.2 min on 4 vCPUs (AMD EPYC).", "r²SCAN single point, 8 runs (17 atoms, 175 k-points, spin-polarised, light settings): 94 s to 5.6 min each on 16 vCPUs (AMD EPYC), summing to 31 min.", "r²SCAN single point, 4 runs (17 atoms, 175 k-points, spin-polarised, light settings): 4.7 to 7.2 min each on 32 vCPUs (AMD EPYC), summing to 24 min.", "r²SCAN relaxation, 4 runs (17 atoms, spin-polarised): from 27 s (200 k-points, 5 steps) to 61 s (490 k-points, 6 steps) on 16 vCPUs (AMD EPYC), summing to 3.2 min.", "r²SCAN single point (17 atoms, 175 k-points, light settings): 12 s on 4 vCPUs (AMD EPYC).", "r²SCAN single point, 63 runs (spin-polarised): from 7 s (17 atoms, 200 k-points, light settings) to 1.7 min (17 atoms, 175 k-points, light settings) on 16 vCPUs (AMD EPYC), summing to 40 min.", "r²SCAN single point with band energies (17 atoms, 490 k-points, bands at 152 k-points, spin-polarised): 74 s on 16 vCPUs (AMD EPYC).", "Together these used 33 vCPU-hours."]}}